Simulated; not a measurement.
{"title": "CH₃* → CH₂* + H*, at two neighbouring top atoms (C–CH₃ and bare C) on otherwise H-covered 4H-SiC(000-1)", "sort": "decomposition of an adsorbed fragment", "process": "epitaxy on 4H-SiC from the vapour, or its doping, pretreatment or contamination", "equation": "CH₃* → CH₂* + H*", "surface": "H-covered 4H-SiC(000-1): the face that ends in C. Each dangling bond bears H, except at the reacting site. The site is two neighbouring top atoms (C and C), of which the first bears CH₃ and the second nothing. What it costs to uncover a site isn't counted. In the equation, * marks a group on the surface.", "series": [{"series": "decomposition of an adsorbed fragment, as the face changes (reaction: CH₃* → CH₂* + H*; crystal: 4H-SiC; cover of the other sites: H; other atom's group: nothing)", "what_changes": "the face", "here": "(000-1), at two neighbouring top atoms (C–CH₃ and bare C)"}, {"series": "decomposition of an adsorbed fragment, as the reaction changes (crystal: 4H-SiC; face: (000-1); cover of the other sites: H; site: two neighbouring top atoms; other atom's group: nothing)", "what_changes": "the reaction", "here": "CH₃* → CH₂* + H*, at two neighbouring top atoms (C–CH₃ and bare C)"}], "method": {"slab": "The slab has 8 atomic layers, and was built at the bulk's r²SCAN+rVV10 lattice constants. Its lowest two layers are held, as is the underside's ending of H. The top's reconstruction and cover were chosen, and weren't tested against others. For this record DFT relaxed all but the 36 held atoms of the slab's 122 (Si₄₈C₄₉H₂₅), in a periodic cell of 10.65 by 10.65 Å at 120° (0.98 nm²) that is 25 Å high.", "dft": "Plane-wave PAW DFT in our DFT code, with a cutoff of 510 eV (around which the plane waves fade out), a 2×2 mesh of k-points shifted from Γ by 0.5 and 0.5 of a step, Gaussian smearing of 0.02 eV and a dipole correction. Structures were converged on r²SCAN+rVV10's own forces, to 0.03 eV/Å unless a doubt says otherwise, by our optimiser, in which a learned potential only chooses the next point. Each energy is then a single point with a search for lower electronic states, magnetic ones included. The values in HSE06-D3(BJ), rev-vdW-DF2, RPBE and ωB97M-V are such single points on r²SCAN+rVV10's structures, and not those methods' own minima or saddles. RPBE has no dispersion term, so can put a state that dispersion binds, as it does a large adsorbed molecule, far too high.", "search": "Paths were searched with the potential PET-MAD (PET-MAD-S 1.6, learned from r²SCAN without spin), with D3(BJ) added. From 1 choice of reacting atoms it relaxed 95 poses with the bonds half made, tried to climb from 1 of them to saddles, and drove the bonds from 10 other starts, and found 11 paths, repeats included. One of the lowest paths was then tried in DFT. Each saddle has a negative curvature in DFT, and was followed down on both sides. A lower path, or another reaction altogether, may exist.", "clusters": "A value “on a cluster” is the slab's in ωB97M-V, plus the named method's less ωB97M-V's on C3H13Si3, which is cut from each structure around the reacting atoms, with H on its 10 cut bonds. A gas is its own cluster. Those runs are our DFT code's, all-electron and scalar-relativistic, with the functionals in x2c-TZVPPall with added diffuse functions, and with no counterpoise correction. CCSD(T) is on restricted Hartree–Fock orbitals, with a frozen core and frozen natural orbitals, in x2c-TZVPPall, and MP2 adds the step to x2c-QZVPPall with diffuse functions, without extrapolating. Whatever the cluster leaves out, such as most of a molecule's binding by dispersion, stays the hybrid's. As a test of the cut, the change from r²SCAN+rVV10 to ωB97M-V in the barrier differs by 0.00 eV between cluster and slab, or 0% of that value.", "zero_point_terms": "They are harmonic, from the vibrations of 9 atoms at and around the reacting bonds, with all the others held. Each is for r²SCAN+rVV10's own states, and needn't suit a method whose value is between others.", "warnings": "The optimiser's points go through the program's interface for dynamics, which can warn of a trajectory's energy whenever the search jumps to an unrelated structure. A real change of electronic state at a given structure shows against its single point, and is then listed as a doubt."}, "known_errors": ["This sort of step missed our check against measurements. Against a barrier that we estimated from the measured lifetime of SiH₃ on Si(001) and an assumed prefactor, with zero-point terms added and the lowest of our mechanisms, r²SCAN+rVV10 was 0.34 eV too low (36% of its size). On the same structures the error was 0.34 eV (37%) in HSE06-D3(BJ), 0.53 eV (56%) in rev-vdW-DF2, 0.40 eV (43%) in RPBE.", "In 94 random steps of this kind, a second search with two to four times the tries found a path more than 0.1 eV lower, or one with no barrier, in 6, where barriers averaged 1.0 eV. Six slower ones hadn't ended, and neither search can find a mechanism that wasn't among its routes.", "On our structures, mostly of non-metals, VASP's single points repeated 133 of r²SCAN+rVV10's barriers to 0.008 eV on average (1% of their mean size), and 159 reaction energies to 0.012 eV (1%). A finer k-mesh moved such values by under 0.01 eV on average (under 1%), and by 0.17 eV at most.", "Energies are electronic ones, extrapolated to no smearing, with no zero-point, thermal or entropy terms and no spin–orbit coupling. They hold for this slab and coverage, and the slab's size wasn't varied for this case."], "reacting_bonds": {"site_and_mechanism": "the group's H moves to a surface C atom that is two bonds from its site", "bonds_to_form": ["H122–C1"], "bonds_to_break": ["C119–H122"]}, "outcome": "One saddle was found on the path.", "values": [{"quantity": "barrier", "definition": "The energy of the saddle less that of the surface before the step.", "eV": {"r²SCAN+rVV10": 1.34, "CCSD(T) on a cluster": 1.48, "HSE06-D3(BJ)": 1.37, "rev-vdW-DF2": 1.21, "RPBE": 1.26, "ωB97M-V": 1.5}, "agreement": "The slab's 4 methods with dispersion span 0.29 eV, or 22% of r²SCAN+rVV10's value.", "zero_point_term_to_add_eV": {"r²SCAN+rVV10": -0.17}}, {"quantity": "reverse barrier", "definition": "The energy of the saddle less that of the path's end.", "eV": {"r²SCAN+rVV10": 1.52, "CCSD(T) on a cluster": 1.68, "HSE06-D3(BJ)": 1.54, "rev-vdW-DF2": 1.35, "RPBE": 1.39, "ωB97M-V": 1.71}, "agreement": "The slab's 4 methods with dispersion span 0.36 eV, or 24% of r²SCAN+rVV10's value.", "zero_point_term_to_add_eV": {"r²SCAN+rVV10": -0.08}}, {"quantity": "reaction energy", "definition": "The energy of the path's end less that of the surface before the step. It's negative where the step releases energy. The product is the minimum in which this path ends, and may not be the lowest.", "eV": {"r²SCAN+rVV10": -0.18, "CCSD(T) on a cluster": -0.2, "HSE06-D3(BJ)": -0.17, "rev-vdW-DF2": -0.13, "RPBE": -0.13, "ωB97M-V": -0.21}, "agreement": "The slab's 4 methods with dispersion agree on the sign, and span 0.08 eV, or 44% of r²SCAN+rVV10's value. RPBE, without dispersion, has the same sign as r²SCAN+rVV10.", "zero_point_term_to_add_eV": {"r²SCAN+rVV10": -0.09}}], "rate_constants": {"about": "log₁₀ of rates in s⁻¹ over one saddle at one site, by harmonic transition-state theory. Each takes its method's energies, and r²SCAN+rVV10's quantum vibrations of the atoms that the zero-point terms cover, with those under 50 cm⁻¹ raised to that. The spread is that of the methods with dispersion. It isn't the whole error, since tunnelling, other paths, anharmonic motion and the other atoms' entropy are left out. None is given where a barrier is too low for the theory, or from a molecule that the method binds by under 3kT. They haven't been checked against measurements, and aren't rates of growth or etching.", "tables": [{"of": "From the surface before the step over the saddle.", "rates": [{"celsius": 1100, "log10_per_second": {"r²SCAN+rVV10": 8.5, "CCSD(T) on a cluster": 8.0, "HSE06-D3(BJ)": 8.4, "rev-vdW-DF2": 9.0, "RPBE": 8.8, "ωB97M-V": 8.0}, "spread_in_decades": 1.0}, {"celsius": 1350, "log10_per_second": {"r²SCAN+rVV10": 9.3, "CCSD(T) on a cluster": 8.8, "HSE06-D3(BJ)": 9.2, "rev-vdW-DF2": 9.7, "RPBE": 9.5, "ωB97M-V": 8.8}, "spread_in_decades": 0.9}, {"celsius": 1600, "log10_per_second": {"r²SCAN+rVV10": 9.8, "CCSD(T) on a cluster": 9.4, "HSE06-D3(BJ)": 9.7, "rev-vdW-DF2": 10.1, "RPBE": 10.0, "ωB97M-V": 9.4}, "spread_in_decades": 0.7}]}, {"of": "Backwards from the path's end over the saddle.", "rates": [{"celsius": 1100, "log10_per_second": {"r²SCAN+rVV10": 6.9, "CCSD(T) on a cluster": 6.3, "HSE06-D3(BJ)": 6.8, "rev-vdW-DF2": 7.5, "RPBE": 7.4, "ωB97M-V": 6.2}, "spread_in_decades": 1.3}, {"celsius": 1350, "log10_per_second": {"r²SCAN+rVV10": 7.7, "CCSD(T) on a cluster": 7.2, "HSE06-D3(BJ)": 7.6, "rev-vdW-DF2": 8.2, "RPBE": 8.1, "ωB97M-V": 7.1}, "spread_in_decades": 1.1}, {"celsius": 1600, "log10_per_second": {"r²SCAN+rVV10": 8.3, "CCSD(T) on a cluster": 7.9, "HSE06-D3(BJ)": 8.2, "rev-vdW-DF2": 8.8, "RPBE": 8.7, "ωB97M-V": 7.8}, "spread_in_decades": 1.0}]}]}, "states": {"about": "All of these are r²SCAN+rVV10's, unless a key names another method. An atom's number is its place in the cell, and a bonded neighbour is any atom within about 1.3 times the sum of the covalent radii, which at a saddle can be a mere contact. Energies count from the surface before the step, with any arriving gas far away. An imaginary wavenumber is from DFT's curvature along a direction that the optimiser's model gave, so its size is a lower limit. Stiff vibrations are the harmonic ones above 1300 cm⁻¹, of the atoms around the reacting bonds alone. Atoms' moments are Hirshfeld's. A slab's gap and edges are those of the whole thin slab at its k-points, surface states and underside included, so they aren't the material's own. Those points omit Γ, so they can overstate even the slab's gap, and serve only to compare states. The dipole is the whole cell's, and is positive where its positive end is on top.", "in_order": [{"state": "the surface before the step", "is": "a minimum", "energy_eV": 0.0, "lengths_Å": {"H122–C1": 3.06, "C119–H122": 1.1}, "stiff_vibrations_per_cm": [1387, 1487, 1492, 2987, 3041, 3043], "bonded_neighbours_Å": {"C1": "Si13 1.84, Si23 1.84, Si16 1.84", "C119": "H120 1.09, H121 1.10, H122 1.10, C6 1.55", "H122": "C119 1.10"}, "bader_charges_e": {"C1": -2.31, "C119": 0.03, "H122": -0.01}, "moments_muB": {"cell": 1.0, "C1": 0.59}, "gap_eV": {"r²SCAN+rVV10": 1.3, "HSE06-D3(BJ)": 1.95}, "band_edges_from_the_vacuum_eV": {"r²SCAN+rVV10": {"highest_filled": -4.32, "lowest_empty": -3.02}, "HSE06-D3(BJ)": {"highest_filled": -4.69, "lowest_empty": -2.74}}, "dipole_e_Å": 1.03}, {"state": "the path's start", "is": "a minimum", "energy_eV": 0.0, "lengths_Å": {"H122–C1": 3.06, "C119–H122": 1.1}}, {"state": "the saddle", "is": "a saddle", "energy_eV": 1.34, "lengths_Å": {"H122–C1": 1.46, "C119–H122": 1.47}, "angles_deg": {"C119–H122–C1": 142}, "imaginary_wavenumber_per_cm": 1905, "stiff_vibrations_per_cm": [1404, 1452, 3045, 3115], "bonded_neighbours_Å": {"C1": "Si16 1.85, Si13 1.86, Si23 1.88", "C119": "H120 1.09, H121 1.09, C6 1.51", "H122": "none"}, "bader_charges_e": {"C1": -2.33, "C119": -0.11, "H122": 0.12}, "moments_muB": {"cell": 1.0, "C1": 0.32, "C119": 0.32}, "gap_eV": {"r²SCAN+rVV10": 1.31, "HSE06-D3(BJ)": 1.96}, "dipole_e_Å": 1.04}, {"state": "the path's end", "is": "a minimum", "energy_eV": -0.18, "lengths_Å": {"H122–C1": 1.1, "C119–H122": 3.06}, "stiff_vibrations_per_cm": [1465, 2996, 3098, 3178], "bonded_neighbours_Å": {"C1": "H122 1.10, Si16 1.87, Si13 1.87, Si23 1.87", "C119": "H121 1.09, H120 1.09, C6 1.47", "H122": "C1 1.10"}, "bader_charges_e": {"C1": -2.2, "C119": -0.11, "H122": 0.01}, "moments_muB": {"cell": 1.0, "C119": 0.62}, "gap_eV": {"r²SCAN+rVV10": 2.27, "HSE06-D3(BJ)": 2.87}, "dipole_e_Å": 1.03}]}, "structures": {"about": "Positions in Å of the reacting groups and the atoms that hold them, with the vacuum along +z. The slab is periodic in its plane, so two bonded atoms may be printed a cell apart. The minima and saddles are r²SCAN+rVV10's.", "the path's start": "C1 3.55 0.00 15.49; C6 3.55 3.08 15.69; Si13 1.76 0.00 15.05; Si16 4.44 1.55 15.05; Si23 4.44 -1.55 15.05; C119 3.55 3.06 17.24; H120 4.56 3.10 17.65; H121 3.00 3.91 17.66; H122 3.09 2.14 17.63", "the saddle": "C1 3.55 0.08 15.62; C6 3.54 3.00 15.69; Si13 1.77 0.01 15.06; Si16 4.46 1.54 14.92; Si23 4.43 -1.50 15.11; C119 3.55 2.44 17.09; H120 4.47 2.54 17.67; H121 2.66 2.57 17.71; H122 3.52 1.00 16.75", "the path's end": "C1 3.55 0.00 15.64; C6 3.54 3.08 15.70; Si13 1.77 0.00 15.05; Si16 4.44 1.54 15.04; Si23 4.44 -1.54 15.05; C119 3.58 3.04 17.17; H120 4.48 3.30 17.72; H121 2.74 2.70 17.76; H122 3.55 0.01 16.74"}, "run_times": ["relaxations with the learned potential PET-MAD and D3(BJ) (122 atoms): 35 s on 8 vCPUs (Intel Xeon).", "search for the step's paths with the learned potential PET-MAD and D3(BJ) (122 atoms): 328 s on 16 vCPUs (Intel Xeon).", "r²SCAN+rVV10 relaxation in our DFT code, with the learned potential PET-MAD choosing the steps (122 atoms): 139 s on 16 vCPUs (AMD EPYC).", "r²SCAN+rVV10 single point in our DFT code, with a search for lower electronic states, 4 runs (122 atoms): 68 to 249 s each on 16 vCPUs (AMD EPYC, Intel Xeon).", "r²SCAN+rVV10 search for saddles and their ends in our DFT code, with the learned potential PET-MAD choosing the steps (122 atoms): 573 s on 16 vCPUs (AMD EPYC).", "rev-vdW-DF2 single point in our DFT code, with a search for lower electronic states (122 atoms): 52 s on 16 vCPUs (AMD EPYC).", "RPBE single point in our DFT code, with a search for lower electronic states (122 atoms): 47 s on 16 vCPUs (AMD EPYC).", "HSE06-D3(BJ) single point in our DFT code, with a search for lower electronic states (122 atoms): 14 s on one H200.", "ωB97M-V single point in our DFT code, with a search for lower electronic states (122 atoms): 35 s on one H200.", "rev-vdW-DF2 single points on 2 structures in our DFT code, with a search for lower electronic states (122 atoms): 116 s on 16 vCPUs (AMD EPYC).", "RPBE single points on 2 structures in our DFT code, with a search for lower electronic states (122 atoms): 118 s on 16 vCPUs (AMD EPYC).", "HSE06-D3(BJ) single points on 2 structures in our DFT code, with a search for lower electronic states (122 atoms): 26 s on one H200.", "ωB97M-V single points on 2 structures in our DFT code, with a search for lower electronic states (122 atoms): 75 s on one H200.", "r²SCAN+rVV10 force constants by finite differences in our DFT code, 3 runs (122 atoms): 571 to 839 s each on 16 vCPUs (AMD EPYC).", "single points of a molecule or a capped cluster in HSE06-D3(BJ), ωB97M-V, r²SCAN+rVV10, in a triple-zeta basis, in our DFT code, 3 runs (19 atoms): 21 to 42 s each on 8 vCPUs (Intel Xeon).", "CCSD(T) of a molecule or a capped cluster in a triple-zeta basis, with MP2 in a quadruple-zeta one, in our DFT code, 3 runs (19 atoms): 102 to 403 s each on 16 vCPUs (AMD EPYC, Intel Xeon)."]}